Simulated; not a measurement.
{"formula": "C7H8N2", "space_group": "I-4", "property": "electric field gradients and quadrupole couplings", "method": {"name": "r²SCAN+rVV10", "program": "dft", "known_error": "In our tests on 74 crystals, 83 quadrupole couplings of various elements lay typically 10% from the measured ones, and within 25% four times in five, though small ones can be far off."}, "notes": ["The gradients are for atoms at rest. Vzz is the tensor's principal value of largest size. A coupling is the size of eQVzz/h, for the isotope's tabulated quadrupole moment Q (Stone, IAEA, INDC(NDS)-0833, 2021). A site's number counts its element's sites in the structure's order.", "Our tests had no ²H, and no ¹⁴N in a molecule. Where water or a CH₃, NH₃ or NH₄ group turns, a measured coupling is an average, and can be far smaller.", "The remaining notes are on the crystal's structure and ground state.", "In a crystal of molecules, the gap in r²SCAN+rVV10 was typically 35 to 45% narrower than by G₀W₀ in our tests."], "caution": "Some of these results are doubtful; see the notes after them.", "structure": {"cell": {"a": 15.231, "c": 5.197}, "sites": [["C", "8g", 0.0868, 0.2102, 0.1549], ["C", "8g", 0.0817, 0.8567, 0.6305], ["C", "8g", 0.0975, 0.1198, 0.1665], ["C", "8g", 0.1151, 0.3608, 0.3213], ["C", "8g", 0.1221, 0.264, 0.3464], ["C", "8g", 0.1348, 0.8221, 0.4378], ["C", "8g", 0.1674, 0.2254, 0.5513], ["H", "8g", 0.0111, 0.848, 0.6212], ["H", "8g", 0.0241, 0.6247, 0.9813], ["H", "8g", 0.0396, 0.596, 0.3949], ["H", "8g", 0.0518, 0.24, -0.004], ["H", "8g", 0.0711, 0.0791, 0.0139], ["H", "8g", 0.1166, 0.6269, 0.7837], ["H", "8g", 0.1057, 0.7865, 0.2789], ["H", "8g", 0.1966, 0.266, 0.6999], ["N", "8g", 0.0909, 0.6283, 0.965], ["N", "8g", 0.0986, 0.3935, 0.0944]], "relaxed_in": "r²SCAN+rVV10", "starting_structure": "a measured one from the Crystallography Open Database"}, "values": {"sites": {"C1": {"Vzz_1e21_V_per_m2": 3.15, "asymmetry": 0.1}, "C2": {"Vzz_1e21_V_per_m2": 3.24, "asymmetry": 0.09}, "C3": {"Vzz_1e21_V_per_m2": 2.92, "asymmetry": 0.17}, "C4": {"Vzz_1e21_V_per_m2": 3.34, "asymmetry": 0.62}, "C5": {"Vzz_1e21_V_per_m2": 2.38, "asymmetry": 0.55}, "C6": {"Vzz_1e21_V_per_m2": 3.12, "asymmetry": 0.05}, "C7": {"Vzz_1e21_V_per_m2": 3.07, "asymmetry": 0.1}, "H1": {"Vzz_1e21_V_per_m2": 2.85, "asymmetry": 0.06, "isotope": "2H", "quadrupole_coupling_size_MHz": 0.197, "highest_NQR_line_MHz": 0.151}, "H2": {"Vzz_1e21_V_per_m2": 3.04, "asymmetry": 0.18, "isotope": "2H", "quadrupole_coupling_size_MHz": 0.21, "highest_NQR_line_MHz": 0.167}, "H3": {"Vzz_1e21_V_per_m2": 3.58, "asymmetry": 0.06, "isotope": "2H", "quadrupole_coupling_size_MHz": 0.247, "highest_NQR_line_MHz": 0.189}, "H4": {"Vzz_1e21_V_per_m2": 2.88, "asymmetry": 0.05, "isotope": "2H", "quadrupole_coupling_size_MHz": 0.199, "highest_NQR_line_MHz": 0.152}, "H5": {"Vzz_1e21_V_per_m2": 2.9, "asymmetry": 0.06, "isotope": "2H", "quadrupole_coupling_size_MHz": 0.2, "highest_NQR_line_MHz": 0.153}, "H6": {"Vzz_1e21_V_per_m2": 3.11, "asymmetry": 0.19, "isotope": "2H", "quadrupole_coupling_size_MHz": 0.215, "highest_NQR_line_MHz": 0.171}, "H7": {"Vzz_1e21_V_per_m2": 2.87, "asymmetry": 0.06, "isotope": "2H", "quadrupole_coupling_size_MHz": 0.199, "highest_NQR_line_MHz": 0.152}, "H8": {"Vzz_1e21_V_per_m2": 2.82, "asymmetry": 0.07, "isotope": "2H", "quadrupole_coupling_size_MHz": 0.195, "highest_NQR_line_MHz": 0.15}, "N1": {"Vzz_1e21_V_per_m2": -6.75, "asymmetry": 0.36, "Vzz_axis": "at right angles to c", "isotope": "14N", "quadrupole_coupling_size_MHz": 3.34, "highest_NQR_line_MHz": 2.81}, "N2": {"Vzz_1e21_V_per_m2": 4.84, "asymmetry": 0.94, "Vzz_axis": "at 35° to the line to its nearest atom, an H", "isotope": "14N", "quadrupole_coupling_size_MHz": 2.39, "highest_NQR_line_MHz": 2.36}}}, "ground_state": {"method": "r²SCAN+rVV10", "program": "dft", "energy_above_hull_meV_per_atom": 145, "magnetic_order": "none"}, "notes_on_the_results": {"notes": ["By Löwdin's projections, N1's p orbital along the axis of Vzz holds 1.66 electrons, and the two across it 1.29 each on average; N2's p orbital along the axis of Vzz holds 1.19 electrons, and the two across it 1.49 each on average. These counts move charge from anions to cations, so they compare only between sites with like neighbours, and to about 0.03 electron. In our tests such counts followed large changes of a gradient, but not always those of about 10%.", "Where the asymmetry is near 1, Vzz's sign and axis say little.", "The remaining notes are on the crystal's structure and ground state.", "Its volume ends 8% smaller than in the measured structure from which it began. The calculation leaves out thermal and zero-point expansion."]}, "run_times": {"this_property": ["r²SCAN+rVV10 single point with electric field gradients (68 atoms, 81 k-points): 35 s on 16 vCPUs (Intel Xeon).", "r²SCAN+rVV10 single point (68 atoms, 81 k-points): 46 s on 16 vCPUs (Intel Xeon).", "Together these used 22 vCPU-minutes."]}}